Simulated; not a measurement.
{"formula": "Ba6Al4(B6O13)(B6O14)(BO3)2", "space_group": "P-1", "property": "relaxed structure and ground state", "method": {"name": "r²SCAN+D4", "program": "dft", "in_general": "The crystal is relaxed with density functional theory in a plane-wave PAW code, using r²SCAN+D4, with spin. That is r²SCAN, a meta-GGA functional, with the D4 correction for dispersion forces. DFT starts from a learned potential's guess (PET-MAD or PET-OMat) where that lies near the starting structure, and from the starting structure too where the guess goes far. A few collinear magnetic orders are tried wherever a moment survives, and the relaxation keeps the starting symmetry unless such an order lowers it. All this is at 0 K, for perfectly ordered crystals, without zero-point energy, spin–orbit coupling or a Hubbard U. D4 adds an attraction between pairs of atoms, whose strength goes by their elements, their numbers of neighbours and their estimated charges, and a term for triples. For many elements the pairs' strength can change abruptly with the number of neighbours, which put steps of up to 40 meV per atom in the energies of their measured crystals as we scaled the cells. Such steps turned up with Be, Na, Mg, K, Ca, Cr, Mn, Fe, Co, Ni, Rb, Sr, Tc, Ru, Pd, In, Sn, Cs, Ba, Eu, Re, Os, Tl and Pb, though seldom with some of them. Smaller ones, of up to about 7 meV per atom, also turned up with some of the other elements, most often Mo and W."}, "notes": ["The dispersion term of r²SCAN+D4 can change abruptly with an atom's number of neighbours. As we scaled measured crystals' cells, this put steps of up to 10 meV per atom in the energies of some with Ba. We didn't check this crystal or its elements' references for such a step. One could make its cell and energy wrong."], "values": {"volume_Å3_per_atom": 12.43, "density_g_per_cm3": 3.78, "formation_energy_eV_per_atom": -2.985, "band_gap_eV": 5.2, "least_direct_gap_eV": 5.2, "magnetic_order": "none"}, "structure": {"cell": {"a": 7.004, "b": 13.866, "c": 14.717, "alpha": 86.5, "beta": 89.04, "gamma": 83.37}, "sites": [["Ba", "2i", 0.0432, 0.1467, 0.2428], ["Ba", "2i", 0.0509, 0.6403, 0.242], ["Ba", "2i", 0.2098, 0.9054, 0.4536], ["Ba", "2i", 0.2167, 0.4088, 0.4529], ["Ba", "2i", 0.4265, 0.8871, 0.1748], ["Ba", "2i", 0.4386, 0.3914, 0.1713], ["Al", "2i", 0.0498, 0.5927, 0.9661], ["Al", "2i", 0.0618, 0.1777, 0.9576], ["Al", "2i", 0.2807, 0.6422, 0.627], ["Al", "2i", 0.2882, 0.141, 0.6278], ["B", "2i", -0.002, 0.6094, 0.7706], ["B", "2i", 0.0101, 0.1145, 0.7736], ["B", "2i", 0.1544, 0.6724, 0.4451], ["B", "2i", 0.159, 0.1708, 0.4468], ["B", "2i", 0.2308, 0.3658, 0.9333], ["B", "2i", 0.2529, 0.8631, 0.9242], ["B", "2i", 0.4144, 0.4456, 0.6477], ["B", "2i", 0.4196, 0.1172, 0.0347], ["B", "2i", 0.4244, 0.6268, 0.0346], ["B", "2i", 0.4277, 0.9445, 0.6476], ["B", "2i", 0.4268, 0.7246, 0.3391], ["B", "2i", 0.428, 0.2278, 0.3388], ["B", "2i", 0.4756, 0.3726, 0.8033], ["B", "2i", 0.497, 0.1265, 0.1997], ["O", "2i", 0.0483, 0.3651, 0.1409], ["O", "2i", 0.0482, 0.8459, 0.143], ["O", "2i", 0.0682, 0.858, 0.9464], ["O", "2i", 0.0688, 0.5946, 0.4249], ["O", "2i", 0.0777, 0.0929, 0.423], ["O", "2i", 0.0793, 0.3024, 0.964], ["O", "2i", 0.0924, 0.9497, 0.2623], ["O", "2i", 0.1078, 0.45, 0.271], ["O", "2i", 0.1183, 0.4606, 0.9502], ["O", "2i", 0.1451, 0.655, 0.7275], ["O", "2i", 0.1661, 0.1521, 0.7317], ["O", "2i", 0.1645, 0.198, 0.5353], ["O", "2i", 0.1713, 0.7026, 0.5319], ["O", "2i", 0.2244, 0.7304, 0.3734], ["O", "2i", 0.2317, 0.232, 0.3788], ["O", "2i", 0.2867, 0.6264, 0.9717], ["O", "2i", 0.2957, 0.1159, 0.9657], ["O", "2i", 0.2927, 0.3496, 0.8412], ["O", "2i", 0.3092, 0.8599, 0.8352], ["O", "2i", 0.3418, 0.5224, 0.5923], ["O", "2i", 0.3502, 0.021, 0.5936], ["O", "2i", 0.3723, 0.1031, 0.1245], ["O", "2i", 0.3945, 0.5993, 0.125], ["O", "2i", 0.3901, 0.8722, 0.9898], ["O", "2i", 0.399, 0.3485, 0.9945], ["O", "2i", 0.4065, 0.211, 0.2408], ["O", "2i", 0.4182, 0.7075, 0.2414], ["O", "2i", 0.4447, 0.8534, 0.6155], ["O", "2i", 0.4531, 0.3564, 0.6119], ["O", "2i", 0.4467, 0.4586, 0.7377], ["O", "2i", 0.4877, 0.9583, 0.7344], ["O", "2i", 0.4936, 0.8171, 0.3523], ["O", "2i", 0.5004, 0.6807, 0.6517]], "relaxed_in": "r²SCAN+D4", "starting_structure": "a measured one from the Crystallography Open Database", "before_relaxation": {"space_group": "P-1", "cell": {"a": 7.007, "b": 13.88, "c": 14.702, "alpha": 86.48, "beta": 88.99, "gamma": 83.46}, "sites": [["Ba", "2i", 0.0414, 0.1458, 0.2423], ["Ba", "2i", 0.0496, 0.6409, 0.242], ["Ba", "2i", 0.2122, 0.9055, 0.4539], ["Ba", "2i", 0.2159, 0.408, 0.4531], ["Ba", "2i", 0.428, 0.8879, 0.175], ["Ba", "2i", 0.4365, 0.3904, 0.172], ["Al", "2i", 0.0504, 0.5927, 0.965], ["Al", "2i", 0.0606, 0.1786, 0.9574], ["Al", "2i", 0.2824, 0.6418, 0.6267], ["Al", "2i", 0.2862, 0.1408, 0.6279], ["B", "2i", 0.0008, 0.6096, 0.7693], ["B", "2i", 0.009, 0.1146, 0.7731], ["B", "2i", 0.1579, 0.671, 0.4459], ["B", "2i", 0.1603, 0.1692, 0.4467], ["B", "2i", 0.2328, 0.3674, 0.932], ["B", "2i", 0.2532, 0.8631, 0.9257], ["B", "2i", 0.4165, 0.4451, 0.6478], ["B", "2i", 0.4184, 0.1189, 0.0344], ["B", "2i", 0.4239, 0.6253, 0.0346], ["B", "2i", 0.4251, 0.9444, 0.6487], ["B", "2i", 0.4297, 0.7249, 0.3384], ["B", "2i", 0.431, 0.2268, 0.3397], ["B", "2i", 0.4791, 0.3731, 0.8033], ["B", "2i", 0.4978, 0.1275, 0.1992], ["O", "2i", 0.0455, 0.3628, 0.1416], ["O", "2i", 0.0495, 0.8474, 0.1429], ["O", "2i", 0.0704, 0.8541, 0.9475], ["O", "2i", 0.0718, 0.5944, 0.4251], ["O", "2i", 0.0781, 0.0927, 0.4229], ["O", "2i", 0.0804, 0.3062, 0.963], ["O", "2i", 0.0959, 0.9496, 0.2626], ["O", "2i", 0.1057, 0.45, 0.2699], ["O", "2i", 0.1167, 0.4602, 0.9514], ["O", "2i", 0.1481, 0.6542, 0.7271], ["O", "2i", 0.1618, 0.1524, 0.731], ["O", "2i", 0.1637, 0.197, 0.5353], ["O", "2i", 0.1713, 0.7014, 0.5326], ["O", "2i", 0.2299, 0.7291, 0.3744], ["O", "2i", 0.2335, 0.2306, 0.3796], ["O", "2i", 0.2888, 0.6241, 0.9712], ["O", "2i", 0.2939, 0.117, 0.9666], ["O", "2i", 0.2939, 0.3541, 0.84], ["O", "2i", 0.3095, 0.8564, 0.8363], ["O", "2i", 0.3438, 0.5227, 0.5926], ["O", "2i", 0.3489, 0.0215, 0.5949], ["O", "2i", 0.373, 0.1035, 0.1245], ["O", "2i", 0.3898, 0.5997, 0.1251], ["O", "2i", 0.3916, 0.869, 0.9908], ["O", "2i", 0.3989, 0.3515, 0.9935], ["O", "2i", 0.407, 0.2103, 0.2415], ["O", "2i", 0.4196, 0.7079, 0.2417], ["O", "2i", 0.4431, 0.8547, 0.616], ["O", "2i", 0.448, 0.356, 0.6131], ["O", "2i", 0.4587, 0.4586, 0.7366], ["O", "2i", 0.4843, 0.9577, 0.7363], ["O", "2i", 0.4966, 0.8169, 0.3523], ["O", "2i", 0.4998, 0.6813, 0.6508]]}}, "measured": ["The calculation began from the structure of COD 1560698 (Chen et al., Journal of Solid State Chemistry, 2016, doi:10.1016/j.jssc.2016.10.014)."], "notes_on_the_results": {"notes": ["Relaxed Ba₆Al₄(B₆O₁₃)(B₆O₁₄)(BO₃)₂: space group P-1, 114 atoms in the primitive cell, 12.43 Å³ per atom, 3.78 g/cm³", "Neighbours: Ba1 and Ba2 have 9 O at 2.63 to 3.30 Å [1 more O at 3.45 to 3.51 Å]. Ba3 and Ba4 have 10 O at 2.67 to 3.40 Å [more O from 3.91 Å]. Ba5 has 9 O at 2.63 to 3.16 Å [1 more O at 3.64 Å]. Ba6 has 9 O (8 at 2.68 to 2.90 and 1 at 3.28 Å) [1 more O at 3.73 Å]. Al1 has 5 O at 1.77 to 1.96 Å. Al2, Al3 and Al4 have 4 O at 1.73 to 1.77 Å [AlO₄ tetrahedron, angles 103 to 117°]. B1, B2, B3, B4, B6, B7, B8, B9 and B10 have 3 O at 1.34 to 1.41 Å. B5, B11, B12, B13 and B14 have 4 O at 1.43 to 1.50 Å. O1, O20 and O21 have 1 B at 1.35 to 1.39 Å, 1 Al at 1.77 Å (B–O–Al 125 to 132°) and 2 Ba (1 at 2.85 to 2.94 and 1 at 3.30 to 3.40 Å). O2, O10, O11 and O12 have 1 B at 1.38 to 1.41 Å, 1 Al at 1.73 to 1.75 Å (B–O–Al 130 to 137°) and 2 Ba at 2.83 to 3.28 Å. O3, O13, O16 and O17 have 1 B at 1.34 to 1.38 Å, 1 Al at 1.73 to 1.78 Å (B–O–Al 127 to 138°) and 1 Ba at 2.81 to 3.01 Å. O4, O5, O7 and O8 have 1 B at 1.34 to 1.35 Å and 3 Ba at 2.63 to 2.95 Å. O6 has 1 B at 1.50 Å, 2 Al at 1.76 and 1.96 Å and 1 Ba at 3.21 Å. O9 has 1 B at 1.49 Å and 2 Al at 1.87 Å. O14, O15, O22, O23, O26 and O27 have 2 B at 1.37 to 1.50 Å (120 to 129° apart) and 2 Ba at 2.63 to 3.02 Å. O18, O19, O24, O25, O28, O29, O30 and O31 have 2 B at 1.36 to 1.49 Å (117 to 125° apart) and 1 Ba at 2.70 to 2.93 Å. O32 and O33 have 1 B at 1.43 to 1.44 Å, 1 Al at 1.73 to 1.74 Å (B–O–Al 136 to 137°) and 2 Ba at 2.69 to 2.76 Å. The shortest Al–Al distance is 2.86 Å, Ba–B 3.14 Å, Ba–Al 3.53 Å and Ba–Ba 3.99 Å.", "Formation energy: −2.985 eV per atom, from bcc Ba (space group Im-3m), fcc Al (space group Fm-3m), α-rhombohedral B (space group R-3m) and O₂ molecules.", "Magnetism: no moments survive from a start with parallel spins.", "Band gap (r²SCAN+D4): 5.20 eV, direct, at Γ."]}, "run_times": {"this_calculation": ["The learned potential PET-MAD, first guess at the structure, which DFT may not use (114 atoms): 1.8 min on 4 vCPUs (AMD EPYC).", "r²SCAN+D4 single point, 2 runs (114 atoms): 47 s (8 k-points, spin-polarised) and 64 s (32 k-points) on 16 vCPUs (AMD EPYC).", "r²SCAN+D4 relaxation (114 atoms, 8 k-points, 7 steps): 45 s on 16 vCPUs (AMD EPYC).", "r²SCAN+D4 single point with band energies, 2 runs (114 atoms, 8 k-points): 97 s (bands at 7 k-points) and 2.0 min (bands at 42 k-points) on 16 vCPUs.", "Together these used 1.8 vCPU-hours."]}}